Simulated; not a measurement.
{"formula": "Ra2NpAmO6", "space_group": "P-1", "property": "relaxed structure and formation energy", "method": {"name": "r²SCAN+U (U = 1 eV on Np)", "program": "dft", "known_error": "On 18 oxides and halides of Np and Pu in our tests, each left out of the fit of its elements' energies, it missed measured formation enthalpies by 0.04 eV per atom on average, but, partly against estimated enthalpies, it put some halides 0.05 to 0.27 too low."}, "notes": ["DFT took every step of the relaxation. No distortion of lower symmetry was looked for, except any that an order of spins or orbitals brings, so the crystal may be unstable against one.", "The values with spin–orbit coupling rest on a further run, with no atom moved and the spins started along c. All the others leave it out.", "The hull is built from a list of measured and predicted phases of these elements, in the same method. Most of those were relaxed by a learned potential and then loosely by DFT, which in a few left the potential's cell as it was.", "The energies of the metals with a U, and of O₂, F₂ and Cl₂, each have a shift that is fitted to measured formation enthalpies.", "The density takes Am's mass number as 243.", "A label such as O1 counts that element's sites, in the structure's order.", "Nearly all the compounds of Am and Ra from which the hull is built are copies of like elements' compounds, so a missing competing phase is likelier than usual.", "A partly filled 5f shell has several states in r²SCAN, and a calculation can end in one that is up to 0.1 eV per atom above the lowest, with another gap and another ranking of the magnetic orders. An order of the 5f electrons can distort a crystal far more here than it really does: in our tests it strained a cubic one by 3.5%. In our tests against measurement, r²SCAN bound trivalent americium too weakly, by about 0.8 eV for each Am atom, and tetravalent by 0.4. So it can make americium divalent where it really isn't.", "The moments on neptunium and americium are the spins alone, without the orbital moment, which opposes the spin and is usually as large or larger. The real moments on neptunium and americium, and their order, may be quite different, or they may vanish.", "Its gap is called direct or indirect in the zone of the magnetic cell, which is twice as large as the crystal's primitive cell and folds its bands. r²SCAN puts the filled 5f levels of americium too high and the empty ones too low, so the real gap may be much wider than r²SCAN's, as it was by 1.5 to 2 eV in our tests of three dioxides.", "Its two gaps alone don't show whether spin–orbit coupling has inverted the bands.", "The formation energy isn't corrected for spin–orbit coupling.", "With spin–orbit coupling a gap in r²SCAN+U is usually too narrow, unless the bands are inverted, so it needn't be nearer the real one than the gap without.", "r²SCAN+U can choose the wrong magnetic order, or give one to a crystal that really has none."], "caution": "Some of these results are doubtful; see the notes after them.", "values": {"formation_energy_eV_per_atom": -3.241, "energy_above_hull_meV_per_atom": 8, "band_gap_eV": 0.58, "gap_is_direct": false, "least_direct_gap_eV": 0.59, "density_g_per_cm3": 9.71, "volume_Å3_per_atom": 17.58, "magnetic_order": "antiferromagnetic", "kind_of_order_is_decided_in_this_method": false, "net_moment_μB_per_formula_unit": 0.0, "band_gap_with_spin_orbit_eV": 0.3, "dimensions_of_bonding": 3, "is_polar": false, "nearest_neighbours_Å": {"Np–O": 2.13, "Am–O": 2.25, "Ra–O": 2.85}, "neighbours": {"Ra": "12 O at 2.85 to 3.48 Å [distorted RaO₁₂ cuboctahedron]", "Np": "6 O (2 at 2.13, 2 at 2.14 and 2 at 2.24 Å) [NpO₆ octahedron]", "Am": "6 O (2 at 2.25, 2 at 2.35 and 2 at 2.36 Å) [AmO₆ octahedron]", "O1": "1 Np at 2.24 Å, 1 Am at 2.25 Å and 4 Ra (2 at 2.89 to 2.94 and 2 at 3.35 to 3.43 Å)", "O2": "1 Np at 2.13 Å, 1 Am at 2.36 Å and 4 Ra at 2.85 to 3.48 Å", "O3": "1 Np at 2.14 Å, 1 Am at 2.35 Å and 4 Ra at 2.92 to 3.36 Å"}, "shortest_distances_of_other_pairs_Å": {"Ra–Am": 3.83, "Ra–Np": 3.84}, "lowest_mixture_of_other_formulas": [{"formula": "RaAmO3", "space_group": "R-3c", "share_of_atoms": 0.5, "formation_energy_eV_per_atom": -3.113, "structure_is_by_analogy": true}, {"formula": "RaNpO3", "space_group": "Pnma", "share_of_atoms": 0.5, "formation_energy_eV_per_atom": -3.384, "structure_is_by_analogy": true}], "energy_above_that_mixture_meV_per_atom": 8}, "structure": {"cell": {"a": 6.266, "b": 6.269, "c": 6.285, "alpha": 89.89, "beta": 60.3, "gamma": 60.09}, "sites": [["Ra", "2i", 0.4952, 0.7546, 0.2552], ["Np", "1a", 0, 0, 0], ["Am", "1g", 0, 0.5, 0.5], ["O", "2i", 0.0088, 0.7815, 0.7103], ["O", "2i", 0.0462, 0.7081, 0.1815], ["O", "2i", 0.4755, 0.7948, 0.7398]], "relaxed_in": "r²SCAN+U (U = 1 eV on Np)", "before_relaxation": {"source": "a guess, made by putting other elements into another crystal's structure, with its cell estimated from like compounds, by learned potentials and a fit to DFT's volumes", "space_group": "Fm-3m", "cell": {"a": 8.863}, "sites": [["Ra", "8c", 0.25, 0.25, 0.25], ["Np", "4a", 0, 0, 0], ["Am", "4b", 0.5, 0.5, 0.5], ["O", "24e", 0.2407, 0, 0]]}}, "notes_on_the_results": {"notes": ["The crystal's relaxation began in space group Fm-3m with 10 atoms in the primitive cell, and didn't keep that symmetry.", "Through its 12 O, Ra shares faces with 6 Ra, 4 Np and 4 Am, and corners with 12 Ra. Through its 6 O, Np shares faces with 8 Ra, and corners with 6 Am. Through its 6 O, Am shares faces with 8 Ra, and corners with 6 Np.", "The formation energy is relative to bcc Ra, Np's fitted energy, distorted double hcp Am (antiferromagnetic in r²SCAN, unlike the real metal) and O₂'s fitted energy.", "Another structure of this formula, one built by analogy with a form of Ba₂SmUO₆, in space group Fm-3m, lies 10 meV per atom above the crystal.", "Radium, neptunium and americium have no stable isotopes, so this crystal is radioactive.", "The magnetic order is undecided, since the lowest states are too close to rank with confidence.", "The gap depends on the order: in r²SCAN+U and on the same k-points, another state, with a net moment of 8.0 μB per formula unit, has a gap that is 0.13 eV narrower.", "Occupations of the f shells' natural orbitals, out of 1 for each spin, with U = 1 eV on Np: Np, majority 1.00, 0.99, 0.40, 0.31, 0.16, 0.11, 0.09 and minority 0.17 × 2, 0.13, 0.08, 0.07, 0.05, 0.00. These 5f orbitals are found without spin–orbit coupling, which would mix them, so the real states are combinations of them.", "The electrons with a U may settle in several states, and this is the lowest that a search found in this cell. The orbitals with a U have less symmetry than the starting structure, and the atoms were free to follow. An order of f orbitals can distort a crystal far more here than it really does."]}, "run_times": {"relaxation_and_ground_state": ["r²SCAN+U single point, 25 runs (spin-polarised): from 25 s (10 atoms, 4×4×4 k-mesh) to 4.0 min (10 atoms, 60 k-points) on 4 vCPUs (Intel Xeon), summing to 44 min.", "r²SCAN+U single point, 32 runs (spin-polarised): from 12 s (20 atoms, 60 k-points, light settings) to 3.6 min (20 atoms, 108 k-points) on 16 vCPUs, summing to 30 min.", "r²SCAN+U search for the lowest filling of the orbitals, 4 runs (spin-polarised, light settings): from 82 s (20 atoms, 8 k-points) to 9.7 min (10 atoms, 16 k-points) on 4 vCPUs (Intel Xeon), summing to 17 min.", "r²SCAN+U relaxation, 9 runs (spin-polarised): from 47 s (10 atoms, 6×6×6 k-mesh, 2 steps) to 26 min (20 atoms, 60 k-points, 15 steps) on 16 vCPUs, summing to 56 min.", "r²SCAN+U single point with band energies, 4 runs (20 atoms, spin-polarised): from 64 s (36 k-points, bands at 15 k-points) to 5.4 min (108 k-points, bands at 201 k-points) on 16 vCPUs (Intel Xeon), summing to 12 min.", "r²SCAN+U+SOC single point with band energies, 2 runs (20 atoms, 36 k-points): 5.6 min (bands at 15 k-points) and 99 min (with a search for the band edges over many further k-points) on 16 vCPUs.", "Together these used 58 vCPU-hours."]}}